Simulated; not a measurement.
{"defect": "interstitial O", "place": "9.4 Å into the Si₀.₇₅Ge₀.₂₅ from interface 1, strained Si₀.₇₅Ge₀.₂₅(110) under SiO₂", "stack": "SiO₂ on strained Si₀.₇₅Ge₀.₂₅(110)", "series": ["interstitial O in a stack of SiO₂ on strained Si₀.₇₅Ge₀.₂₅(110), by its depth at interface 2, strained Si₀.₇₅Ge₀.₂₅(110) under SiO₂"], "model": "The clean cell has 231 atoms and is 10.9 × 11.5 Å in the plane. It repeats 19 Å of Si₀.₇₅Ge₀.₂₅ and 12 Å of amorphous SiO₂, with no vacuum. In the plane the Si₀.₇₅Ge₀.₂₅ has r²SCAN's lattice constant of Si (a = 5.444 Å). The alloy has its share of Ge in each plane, at random, but its atoms that bond to the film's anions are all Si, and so are those that bear H. Its band edges are those of a 16-atom cell, which in r²SCAN lay within 0.06 eV (about 10% of the gap) of the mean of six random 64-atom ones. The film is one small, fully bonded network of about 2.3 g/cm³, which stands in for the glass. The channel's atoms with one, two and three bonds to O number 10, 1 and 0 at interface 1, and 10, 0 and 0 at interface 2. The cell has the bonds of a model of SiO₂ on Si(110). That is one of 48 networks that were annealed by switching bonds under a model of springs, with six H atoms on chosen sorts of site. The learned potential PET-MAD relaxed the lowest, and r²SCAN chose among eight for a low energy, a clean gap, a small field in the channel and a usual density. The cell was aged until 47 anneals and pushes with PET-MAD proposed nothing that r²SCAN put 0.01 eV lower. r²SCAN then relaxed its atoms and its period. A real interface has many local structures, and this is only one.", "method": "Plane-wave PAW DFT in our DFT code, with waves that fade out about a cutoff of 510 eV and end at 561, the one k-point (¼, ¼, ¼) and 0.01 eV of Gaussian smearing. The meta-GGA r²SCAN and the screened hybrid HSE06 each relaxed all the atoms, at a fixed lattice. The learned potential PET-MAD, which knows no charge, relaxed 68 starts near this site and proposed 26 forms. Rough neutral single points, and then the relaxed states' orbitals, suggested which charges could be stable with the Fermi level between about -0.2 and 1.2 eV on HSE06's scale below. No charge past ±4 was tried, nor past ±2 in a cell that differs from the clean one only by an O atom or an added H. r²SCAN relaxed the likeliest forms, and some that were built by rule, with the charge +1, 0 or −2. In each charge that it held, it also relaxed any new form among the lowest two that another learned potential found from those forms and 32 or more distortions. That search had two rounds, whose starts and forms are counted together, repeats included. The second had more and other distortions, and handed up to twice as many forms to r²SCAN. HSE06 relaxed the lowest of them and further starts, with the charge +1 or 0. Each charge's lowest state was then solved again, in every functional, with a free spin and a search for lower electronic states. A charge counts only if it stays at the defect. Its periodic images are removed by this study's own solution of Komsa and Pasquarello's model, with a Gaussian charge and a fitted dipole between layers of calculated permittivity, lined up at the far atoms. As a check, HSE06 relaxed each state again in a cell of twice the area, without that search. A layer's band edges are calculated apart, in the same functional on a k-mesh, and lined up by the potential at its inner atoms. They are the bulk material's, and lack a thin layer's confinement, though a monolayer's are those of the lone sheet. A crystal's have r²SCAN's shift from spin–orbit coupling, which nothing else has, and a glass's lie in the tails of its bands. No energy has vibrations or temperature.", "known_errors": "Against 10 measured levels of dangling bonds at Si and SiC under SiO₂, HSE06 was 0.58 eV off on average (28% of the gap). That failed our check, as it did no better between like cases than predicting no change. On Si its +1/0 levels were on average 0.31 eV too low (28%), and its 0/−1 levels 0.13 eV too high (12%). On SiC those of a C adatom over a second-layer C, which may not be the measured centre, were 2.01 eV too high (62%). Against 46 measured levels of main-group defects in bulk crystals, placed in the middle of such stacks' channels, HSE06 gave a value for 43, and was 0.13 eV off on average (7% of the gap). That missed our marks, but beat predicting no change between like cases. Against 24 measured levels of transition metals placed likewise, HSE06 was 0.18 eV off on average (13% of the gap). That passed our check. Against 9 measured levels in insulators, which are less surely assigned, HSE06 gave a value for 7, and was 0.54 eV off on average (8% of the insulator's calculated gap), mostly too low. That missed our marks, but beat predicting no change between like cases. Against 36 measured valence offsets at insulators, HSE06 was 0.73 eV off on average (36% of their size), mostly too low. That missed our marks, but beat predicting no change between like cases. HSE06's isotropic hyperfine couplings were a median of 22% from 9 measured ones. That missed our marks, but beat predicting no change between like cases. A 4×4 k-mesh moved r²SCAN's formation energies of seven defects by up to 0.03 eV (about 1%) in a stack on Si that is 12 Å wide, and a Si vacancy's by 0.18 eV (about 5%) in one of 11 Å. The search for forms had one round unless the method says two, and it can miss a lower one, above all in a glass. After one round, a harder search put some charge over 0.1 eV lower in r²SCAN in 18 of 70 random defects, by 0.55 eV on average (19% of those formation energies) and up to 1.3. After two, a third round did so in 8 of 50 others, by 0.47 eV on average (23% of those formation energies) and up to 1.0. A state with fewer than two unpaired electrons had our DFT code's light search for lower electronic states, and its standard one lowered none of 180 such states. In 139 defects, VASP's r²SCAN levels on the same structures differed by 0.02 eV on average (0.8% of the first layer's HSE06 gap).", "notes": ["None of the other charges that were tried gave HSE06 a deep level in that range. This cell can't show a shallow level."], "conventions": "Edges, levels and orbitals count from each functional's own valence edge of Si₀.₇₅Ge₀.₂₅, where that layer comes nearest to the defect. A formation energy has the Fermi level there, and exchanges atoms with O₂ molecules. Atoms keep their numbers in the clean stack. The near atoms' places count from the defect's centre, with z across the layers. Each is at its periodic image nearest that, so a bond may cross the cell's edge. An IAO charge is an atom's charge in our DFT code's intrinsic atomic orbitals.", "band_edges_eV": {"HSE06": {"Si₀.₇₅Ge₀.₂₅": {"valence": 0.0, "conduction": 0.9}, "amorphous SiO₂": {"valence": -3.83, "conduction": 3.64}}, "HISS": {"Si₀.₇₅Ge₀.₂₅": {"valence": 0.0, "conduction": 1.16}, "amorphous SiO₂": {"valence": -4.34, "conduction": 4.21}}, "TASK": {"Si₀.₇₅Ge₀.₂₅": {"valence": 0.0, "conduction": 0.82}, "amorphous SiO₂": {"valence": -3.57, "conduction": 4.93}}, "r²SCAN": {"Si₀.₇₅Ge₀.₂₅": {"valence": 0.0, "conduction": 0.55}, "amorphous SiO₂": {"valence": -3.22, "conduction": 3.14}}, "G₀W₀ from HSE06, in the bulk crystal, on HSE06's scale, with no like correction to the defect's levels": {"known_error": "G₀W₀'s edges aren't shown to be better than the hybrids'. It has no vertex terms or vibrations, its gap of Si is 1.41 eV, or 26% over the 1.12 measured at room temperature, and a start from r²SCAN made seven crystals' gaps 6 to 15% narrower.", "Si₀.₇₅Ge₀.₂₅": {"valence": -0.55, "conduction": 0.61}}}, "lowest held charges as the Fermi level rises through the gap of Si₀.₇₅Ge₀.₂₅": {"HSE06": ["0"], "HISS": ["0"], "TASK": ["0"], "r²SCAN": ["0"]}, "charge_states": [{"charge": "0", "formation_energy_eV": {"HSE06": -2.67, "HISS": -2.94, "r²SCAN": -2.85}, "in_HSE06": {"net_spin_moment_mu_B": 0, "atoms": [{"atom": "O232", "bonds_angstrom": {"Si60": 1.615, "Si68": 1.618}, "bond_angles_degrees": [157.8], "iao_charge": -0.92}, {"atom": "Si60", "bonds_angstrom": {"O232": 1.615, "Si59": 2.323, "Si48": 2.327, "Ge58": 2.353}, "bond_angles_degrees": [97.3, 101.3, 111.1, 114.5, 115.4, 115.6], "iao_charge": 0.59, "iao_charge_in_the_clean_stack": 0.02}, {"atom": "Si68", "bonds_angstrom": {"O232": 1.618, "Si67": 2.315, "Si66": 2.316, "Si76": 2.324}, "bond_angles_degrees": [95.7, 105.4, 108.5, 112.6, 116.1, 116.2], "iao_charge": 0.56, "iao_charge_in_the_clean_stack": 0.0}], "new_bonds_angstrom": {"Si60–O232": 1.62, "Si68–O232": 1.62}, "broken_bonds_angstrom": {"Si60–Si68": 3.17}, "largest_move_of_a_host_atom_angstrom": {"within 5 Å": 0.41, "beyond": 0.13}, "included_correction_for_periodic_images_eV": 0.0, "near_atoms_angstrom": {"O232": [0.0, 0.0, 0.0], "Si60": [0.65, -0.05, -1.48], "Si68": [-1.15, -0.08, 1.14], "Si76": [0.31, -0.08, 2.94], "Si59": [1.91, 1.89, -1.32], "Ge58": [1.86, -2.06, -1.38], "Si67": [-2.43, 1.83, 0.86], "Si66": [-2.37, -2.02, 0.81], "Si48": [-0.91, -0.1, -3.21], "Si70": [3.12, 1.81, 0.7], "Ge84": [1.75, 1.81, 2.69], "Ge81": [1.72, -2.0, 2.69], "Ge69": [3.15, -2.0, 0.69], "Ge63": [-0.96, 3.72, 0.76], "Si54": [0.44, 3.73, -1.21], "Ge72": [-0.95, -3.93, 0.77], "Si50": [0.42, -3.95, -1.21]}}, "change of HSE06's formation energy in a cell of twice the area, eV": 0.0, "higher_forms_without_the_electronic_search": {"r²SCAN": [{"eV_higher": 0.24, "net_spin_moment_mu_B": 0, "new_bonds_angstrom": {"Si59–O232": 1.62, "Si60–O232": 1.61}, "broken_bonds_angstrom": {"Si59–Si60": 3.16}}]}}], "to_add_to_HSE06's_formation_energies_eV": {"with O from amorphous SiO₂ that is in equilibrium with the element Si": 4.29}, "charges_tried_and_not_held": {"HSE06": {"+1": "a hole lay in the stack's own filled states, wholly or in part"}, "r²SCAN": {"+1": "a hole lay in the stack's own filled states, wholly or in part"}}, "agreement_of_the_functionals": {"formation_energies_of_one_sign": "1 of 1"}, "run_times": ["r²SCAN relaxation in our DFT code (231 atoms): 51 s on 16 vCPUs (AMD EPYC).", "search of the defect's forms with the learned potential PET-MAD, 2 runs (232 atoms): 281 to 373 s each on 16 vCPUs (AMD EPYC, Intel Xeon).", "r²SCAN single point with a search for lower states in our DFT code (231 atoms): 155 s on 16 vCPUs (AMD EPYC).", "r²SCAN rough single points on the proposed forms in our DFT code, 8 runs (232 atoms): 29 to 132 s each on 16 vCPUs (AMD EPYC 9755, Intel Xeon 6975P-C).", "r²SCAN relaxation in our DFT code, 10 runs (232 atoms): 12 to 17 s each on one H100.", "relaxations with a learned potential, and not DFT, 2 runs (232 atoms): 6 to 7 s each on one shared H100.", "r²SCAN single point with a search for lower states in our DFT code (232 atoms): 12 s on one H100.", "HSE06 relaxation in our DFT code (231 atoms): 279 s on 16 vCPUs (AMD EPYC).", "HSE06 single point with a search for lower states in our DFT code (231 atoms): 31 s on one H200.", "HSE06 relaxation in our DFT code, 3 runs (232 to 463 atoms): 18 to 38 s each on one H100.", "HSE06 single point with a search for lower states in our DFT code (232 atoms): 37 s on one H100.", "HISS single point with a search for lower states in our DFT code (232 atoms): 54 s on one H100.", "HISS single point with a search for lower states in our DFT code (231 atoms): 48 s on one H200.", "TASK single point with a search for lower states in our DFT code (232 atoms): 12 s on one H100.", "TASK single point with a search for lower states in our DFT code (231 atoms): 124 s on 16 vCPUs (AMD EPYC).", "HSE06 relaxation in our DFT code (462 atoms): 39 s on one H200."]}